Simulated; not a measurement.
{"formula": "TiSbSe3", "space_group": "Pnma", "property": "Mössbauer parameters", "of": {"nucleus": "121Sb"}, "method": {"name": "r²SCAN+rVV10", "program": "dft", "known_error": "In our tests its isomer shifts missed 16 measured ones by 0.5 mm/s on average, and its quadrupole couplings missed 83 measured ones of various elements, three of them Sb's, by 10% in the median."}, "notes": ["The parameters are for atoms at rest. Velocities are for the γ ray of 37.13 keV. The coupling is eQVzz, for the ground level's tabulated quadrupole moment Q of −543 mb (Stone, IAEA, INDC(NDS)-0833, 2021).", "The hyperfine field rests on the calculated magnetic order, leaves out its orbital and dipolar parts, and isn't given as a value. At Sb in Pd₂MnSb it was 15% too large (Phys. Rev. C 13, OSTI 7362589).", "The isomer shift is against InSb, from the density at the nucleus by a straight line that is fitted to the measured shifts of 16 sites. In our tests that line put InSb itself at +0.47 mm/s, and not at zero. How well it ranks similar crystals hasn't been tested.", "Spin–orbit coupling is left out, which can move the gradients at and beside Sb. In our tests it moved some heavy elements' by next to nothing, and Bi's in Bi₂Se₃ by over half.", "The gradients are those of the magnetic state, whose order, uneven filling of the orbitals or slight distortion can give a site a gradient or an asymmetry that the structure's symmetry forbids.", "The remaining notes are on the crystal's structure and ground state.", "r²SCAN+rVV10 can give a metal moments that are too large, or that the real one lacks, and can choose the wrong order."], "caution": "The crystal's structure or ground state is in some doubt; see the notes after the results.", "structure": {"cell": {"a": 9.087, "b": 3.777, "c": 14.263}, "sites": [["Ti", "4c", 0.1309, 0.25, 0.0408], ["Sb", "4c", 0.032, 0.25, 0.6497], ["Se", "4c", 0.0146, 0.25, 0.8812], ["Se", "4c", 0.1748, 0.25, 0.4878], ["Se", "4c", 0.2823, 0.25, 0.2035]], "relaxed_in": "r²SCAN+rVV10", "starting_structure": "a calculated one from the Alexandria database"}, "values": {"sites": {"Sb": {"isomer_shift_mm_per_s": -5.09, "quadrupole_coupling_mm_per_s": 9.39, "Vzz_1e21_V_per_m2": -21.4, "asymmetry": 0.26, "Vzz_axis": "at 42° to its shortest bond (to Se)", "contact_hyperfine_field_T": null}}}, "ground_state": {"method": "r²SCAN+rVV10", "program": "dft", "energy_above_hull_meV_per_atom": 45, "magnetic_order": "ferromagnetic", "kind_of_order_is_decided_in_this_method": false}, "notes_on_the_results": {"notes": ["At Sb the calculation gives a contact hyperfine field of −7.2 T, counted as positive along the crystal's net spin moment.", "By Löwdin's projections, Sb's valence shell holds 1.86 s and 2.54 p electrons, of which the p orbital along the axis of Vzz holds 0.98 electrons, and the two across it 0.78 each on average. These counts move charge from anions to cations, so they compare only between sites with like neighbours, and to about 0.03 electron. In our tests such counts followed large changes of a gradient, but not always those of about 10%. In a few test crystals an s electron was worth about −19 mm/s of shift, and a p electron +1.", "The remaining notes are on the crystal's structure and ground state.", "The magnetic order is undecided, since the lowest states are too close to rank with confidence.", "The ground state's bands, in r²SCAN+rVV10, touch or overlap only slightly, and that functional can close a real gap."]}, "run_times": {"this_property": ["r²SCAN+rVV10 single point with electric field gradients, 2 runs (20 atoms, spin-polarised): 95 s (198 k-points) and 2.4 min (360 k-points) on 16 vCPUs (AMD EPYC).", "r²SCAN+rVV10 single point (20 atoms, 216 k-points, spin-polarised): 2.0 min on 16 vCPUs (AMD EPYC).", "Together these used 96 vCPU-minutes."]}}